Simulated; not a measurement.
{"formula": "Cu2MgO4", "space_group": "I4_1/a", "property": "electronic permittivity and Born charges", "method": {"name": "HSE06 perturbation theory, with the ions held, on the structure from r²SCAN", "program": "dft", "known_error": "In our tests of HSE06 on 19 crystals without moments, the electronic permittivity was typically 2% from the measured one, and at worst 35% too low."}, "notes": ["The indices and the reflectance, at normal incidence, hold well below the gap and above the vibrations, and the polarisability is by Clausius and Mossotti's relation. A single permittivity is a mean over directions, and the single index and the reflectance follow from the mean electronic permittivity. The principal indices are listed lowest first, and the birefringence is their spread.", "Tensors have x along a and y in the plane of a and b, and a Born tensor is that of the atom at its site's listed position, with a row for each direction of the field.", "The structure's stability wasn't tested in HSE06.", "The remaining notes are on the crystal's structure and ground state.", "In our tests on oxides and fluorides of Cu or Ag that is beyond divalent, the gap in r²SCAN was typically 45 to 65% narrower than HSE06's, which may itself be too wide."], "caution": "Some of these results are doubtful; see the notes after them.", "structure": {"origin_choice": 2, "cell": {"a": 5.368, "c": 9.313}, "sites": [["Cu", "8c", 0, 0, 0], ["Mg", "4b", 0, 0.25, 0.625], ["O", "16f", 0.1569, 0.0468, 0.8272]], "relaxed_in": "r²SCAN", "starting_structure": "a calculated one from the Alexandria database"}, "values": {"electronic_permittivity": 7.12, "refractive_index": 2.67, "principal_refractive_indices": [2.456, 2.456, 3.049], "birefringence": 0.593, "reflectance_below_the_gap": 0.207, "electronic_polarisability_Å3_per_formula_unit": 10.7, "electronic_permittivity_tensor": [[6.03, 0, 0], [0, 6.03, 0], [0, 0, 9.3]], "born_charges_e": [{"site": "Cu", "mean": 1.92, "tensor": [[2.48, 0.48, -0.19], [0.46, 0.99, 0.53], [0.64, 0.11, 2.29]]}, {"site": "Mg", "mean": 2.4, "tensor": [[2.43, -0.11, 0], [0.11, 2.43, 0], [0, 0, 2.34]]}, {"site": "O", "mean": -1.56, "tensor": [[-1.31, 0.33, 0.67], [0.28, -1.64, -0.73], [0.46, -0.52, -1.73]]}]}, "ground_state": {"method": "r²SCAN", "program": "dft", "energy_above_hull_meV_per_atom": 12, "magnetic_order": "none"}, "notes_on_the_results": {"notes": ["Where the gap without exact exchange is narrow or closed, as it is here, HSE06's electronic permittivity can be far off."]}, "run_times": {"this_property": ["HSE06 single point (14 atoms, 4×4×4 k-mesh): 18 s on 16 vCPUs (AMD EPYC).", "HSE06 DFPT permittivity and Born charges with their ground state (14 atoms, 4×4×4 k-mesh, 6×6×6 k-mesh for the field's response in a reduced basis, 3×3×3 k-mesh for the exact exchange in that response): 16 min on 16 vCPUs (AMD EPYC).", "Together these used 4.3 vCPU-hours."]}}